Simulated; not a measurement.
{"formula": "SnSe", "space_group": "Pnma", "property": "point defect", "of": {"defect": "interstitial Se"}, "method": {"name": "r²SCAN+rVV10 supercell at one k-point, searched from several starting structures in PBEsol, corrected for its size, and set against HSE06's band edges", "program": "VASP 6.6.1, with our DFT code for the band edges and the permittivity, and pydefect 0.10.1 for the correction"}, "notes": ["Charges from 0 to −2 were calculated, in a supercell of 48 atoms whose images lie 10.0 Å apart. There, at one mean-value k-point, away from Γ, VASP relaxed eleven defect structures with PBEsol, and then, with r²SCAN+rVV10, the best at each charge that the defect held. A relaxation stops, often at its first step in the second functional, once it is predicted to gain under 4 meV more in the first or 8 meV in the second, and that gain is counted. One that runs out of steps may have up to 50 meV left. The size correction (after Kumagai and Oba) uses a static permittivity of 26 to 37 by axis.", "Each charge's spin was chosen at a k-point that splits degenerate levels, and in PBEsol unless another came close there, so a higher one may be the true one. Only the nearest neighbours are listed, so longer bonds may be left out."], "caution": "Some of these results are doubtful; see the notes after them.", "values": {"host_band_gap_eV": 1.04, "stable_charges": [0, -2], "further_charges_may_be_stable": true, "transition_levels": [{"charges": "0/-2", "above_valence_band_eV": 0.94, "below_conduction_band_eV": 0.1}], "formation_energy_with_fermi_level_at_valence_band_top_eV": {"0": 1.84, "-1": 2.98, "-2": 3.72}, "formation_energy_with_fermi_level_in_mid_gap_eV": 1.84, "growth_for_these_energies": {"favours_the_defect": "most", "chemical_potentials_from_elements_at_0_K_eV": {"Se": -0.37}, "in_equilibrium_with": ["solid SnSe₂ from the Materials Project"]}, "opposite_growth": {"chemical_potentials_from_elements_at_0_K_eV": {"Se": -0.96}, "in_equilibrium_with": ["elemental Sn"], "adds_to_formation_energy_eV": 0.59}, "capture_of_a_carrier": {"charge_before": -2, "captures": "hole", "zero_phonon_line_eV": 0.74, "relaxation_energy_eV": 0.28, "mean_phonon_energy_meV": 14, "huang_rhys_factor": 20.2, "classical_barrier_to_nonradiative_capture_eV": 0.19, "emission_peak_if_radiative_eV": 0.46, "emission_width_at_300_K_eV": 0.29}}, "structure": {"cell": {"a": 11.528, "b": 4.121, "c": 4.577}, "sites": [["Sn", "4c", 0.1179, 0.25, 0.1162], ["Se", "4c", 0.3536, 0.25, 0.0145]], "relaxed_in": "r²SCAN+rVV10", "starting_structure": "a calculated one from the Open Quantum Materials Database"}, "ground_state": {"method": "r²SCAN+rVV10", "program": "our DFT code", "energy_above_hull_meV_per_atom": 0, "magnetic_order": "none"}, "notes_on_the_results": {"notes": ["Aligned by the mean electrostatic potential, HSE06's valence-band top lies 0.12 eV below r²SCAN+rVV10's, and its conduction-band bottom 0.06 eV above r²SCAN+rVV10's, whose gap is 0.87 eV with the supercell's settings. These values leave out spin–orbit coupling, which narrows the ground state's gap by 0.03 eV. Unless it is said below, a deep level stays put while those edges move, so its depth changes by that edge's shift.", "The level (0/−2) takes more than one electron at once (negative U), and there the charge −1 lies 0.20 eV higher.", "At a charge of −2, it has 3 Sn at 2.53 to 2.83 Å, and one Sn atom has moved 1.5 Å away from it. At a charge of 0, it has 2 Se at 2.36 to 2.85 Å and 1 Sn at 2.70 Å, and one Se atom has moved 1.0 Å away from it.", "From its element at 0 K, whatever else that would form, it costs 0.37 eV less.", "At a charge of −2 the defect can capture a hole from the valence-band top, which frees 0.74 eV. The atoms then move, by 4.2 amu^½ Å in mass-weighted distance, and give 0.28 eV to phonons, so the emission peaks at 0.46 eV. Of that relaxation, 0.06 eV is the correction for the cell's size, mostly for the ions' polarisation beyond it. The motion and its forces are only those within the cell. By the forces that set off that motion, the phonons' mean energy is 14 meV, and so the Huang–Rhys factor is 20. That makes the band 0.15 eV wide at half its height in the cold, and 0.29 eV at 300 K. The two states' parabolas cross 0.19 eV up, which is the classical barrier to capture without light. Any error in HSE06's gap passes into these energies. This capture is at the level (−1/−2), 0.74 eV above the valence-band top and 0.31 eV below the conduction-band bottom. That isn't among the levels above, since the state at a charge of −1 misses being stable by 0.20 eV where it comes nearest. In that state, with one unpaired electron and 58% of the atoms' spin on one Sn and three Se, it has 3 Sn at 2.48 to 2.84 Å, and one Sn atom has moved 1.3 Å away from it. Stiff modes rule the phonons' mean energy, so the Huang–Rhys factor is a lower bound. In our tests in GaN, this method's emission peaks were 0.15 to 0.9 eV too low.", "No run was made at a positive charge, since the search stops where PBEsol shows no level of the defect's own for more holes, so such a state isn't ruled out. That near the conduction-band bottom, and at so high a charge, (0/−2) may not lie in the gap at all, given the error of the correction for the cell's size. Not every starting structure settled in the search for a distortion that traps a hole at a charge of −2, so a lower state at a charge of −1 may have been missed.", "The remaining notes are on the crystal's structure and ground state.", "The crystal's relaxation began in space group Pmc2_1 with 8 atoms in the primitive cell, and ended within 0.03 Å of the higher symmetry of space group Pnma.", "At its size, the gap in r²SCAN+rVV10 is typically 20 to 40% too narrow, by our tests, and can be under half the real one."], "on_the_method": {"known_error": "This sort of defect wasn't checked systematically, but donors' levels deeper than 0.1 eV were 0.4 eV from measured ones on average, and anion vacancies' 0.6 eV; formation energies were 0.5 eV off for Schottky and Frenkel pairs, nearly all in halides, and a like calculation of neutral oxygen vacancies was 0.8 eV off."}}, "run_times": {"this_property": ["Our DFT code, r²SCAN single point, 2 runs (8 atoms): 8 s (48 k-points) and 13 s (192 k-points) on 4 vCPUs (AMD EPYC).", "Our DFT code, r²SCAN single point with band energies, 3 runs (8 atoms, 48 k-points): from 11 s (bands at 27 k-points) to 17 s (bands at 50 k-points) on 4 vCPUs (AMD EPYC), summing to 45 s.", "Our DFT code, HSE06 single point with band energies (8 atoms, 72 k-points, bands at 5 k-points): 94 s on 16 vCPUs (AMD EPYC).", "Our DFT code, r²SCAN single point with band energies (8 atoms, 96 k-points, bands at 4 k-points): 16 s on 4 vCPUs (Intel Xeon).", "Our DFT code, r²SCAN DFPT Γ-point phonons, permittivity and Born charges with their ground state (8 atoms, 100 k-points, 440-point k-mesh for the density and further k-points of its own for the field's response): 2.2 min on 16 vCPUs (AMD EPYC).", "pydefect, finite-size charge corrections, 9 runs: 2 to 3 s each on 4 vCPUs (AMD EPYC), summing to 25 s.", "Its runs, timed or not, include those on the perfect crystal, and any on an element, but not those behind its hull of competing phases."]}}